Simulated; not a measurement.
{"guest": "In", "face": "ScSi(010)", "about": "In in place of Sc, from the face inwards. That bears on whether it gathers at the face of a growing film of ScSi, or is buried in it. The face was cut from the crystal with a = 3.98, b = 9.87, c = 3.66 Å, with Sc outermost.", "method": "Plane-wave PAW DFT in VASP 6.6.1, with its usual datasets at 450 eV. rev-vdW-DF2 made the structures, from the proposals of the learned potential PET-MAD. RPBE, BEEF-vdW and r²SCAN+rVV10 are single points on those, with all lengths scaled to each one's own lattice. The face is an ideal one, in a small cell with no other defect, and energies are electronic unless they say otherwise. The slab is Sc24Si24, 12.5 Å thick with its lowest 16 atoms held, in a cell of 0.58 nm² by 26.1 Å. Its k-mesh is 3×3 for structures and 4×4 shifted for energies, which are extrapolated from a Gaussian smearing of 0.2 eV, and have a dipole correction. The slab's runs have no spin, and each state was tested for a magnet from one start in rev-vdW-DF2. Against rev-vdW-DF2's, lengths are +1.2% in RPBE, +0.1% in BEEF-vdW, +0.2% in r²SCAN+rVV10. The guest is counted from InH3 less 3/2 H2, in the gas, and the atom that it replaces from solid Sc, which needn't be in equilibrium with this compound.", "search": "One Sc atom was replaced in each of 3 of its planes. At each site, PET-MAD relaxed 32 starts up to 1.5 Å off the site, and DFT the lowest one or two that stayed within 2.4 Å of it and left the other atoms on theirs. Any structure in which whole planes of the film had slid was set aside, even if lower, since these values are for the unfaulted film. The guest may be lower between the atoms, on top of the face, or where a neighbour has filled the site, none of which is sought here, and nor is any barrier.", "known_errors": ["Our check against measurements, mostly quoted ones, had only lone atoms in pure metals, with no halogen and only two on a lattice site. It added the interstitials' zero-point energies. For the deepest H's energy against the enthalpy of solution in the bulk, in 14 cases (H), rev-vdW-DF2 was off by a mean 0.11 eV (24% of their mean size), and by 21% in the changes between them, which met our mark. The first figure is 42% in RPBE, 52% in BEEF-vdW and 23% in r²SCAN+rVV10. For the face's state against the deepest, beside the enthalpy of segregation, in 15 cases (C, S, Si and H), rev-vdW-DF2 was off by a mean 0.29 eV (23% of their mean size), and by 56% in the changes between them, which missed our mark. The first figure is 25% in RPBE, 25% in BEEF-vdW and 30% in r²SCAN+rVV10. Those on a lattice site were off by 0.70 eV (50%) and 0.75 eV (79%), against measurements that we had marked beforehand as weak.", "In random samples, the differences between a case's states and tops moved by a mean 0.01 eV (1% of their mean size) and at most 0.10 eV, in 174 cases, with two more k-points each way in rev-vdW-DF2. Lone atoms' formation energies then moved by a mean 0.01 eV (1% of their mean size) and at most 0.14 eV, in 171 cases. The Bader charges' grid wasn't tested.", "Our DFT code, a second code with its own datasets, differed on the energies between states and tops by a mean 0.02 eV (1% of their mean size) and at most 0.14 eV, in 122 cases, and in r²SCAN+rVV10 by a mean 0.02 eV (1% of their mean size) and at most 0.15 eV, in 122 cases. It didn't repeat the formation energies.", "On lattice sites, a larger slab moved those differences in rev-vdW-DF2 by a mean 0.11 eV (13% of their mean size) and at most 0.53 eV, in 18 cases, and the formation energies by a mean 0.09 eV (5% of their mean size) and at most 0.59 eV, in 20 cases.", "Between the atoms, a larger slab moved those differences in rev-vdW-DF2 by a mean 0.08 eV (4% of their mean size) and at most 0.37 eV, in 9 cases, and the formation energies by a mean 0.05 eV (4% of their mean size) and at most 0.20 eV, in 9 cases.", "With three times the starts, on the same potential, 1 of 119 states and 1 of 15 tops were new or over 0.05 eV lower."], "sites": [{"site_under_the_outermost_atoms_Å": 0.0, "the_guest_lies": "beside or over the vacancy, rather than in it", "formation_energy_eV": {"rev-vdW-DF2": -0.36, "RPBE": -0.07, "BEEF-vdW": -0.29, "r²SCAN+rVV10": -0.09, "range": "0.29 eV, 143% of their mean size", "signs": "agree"}, "energy_over_that_at_4.8_Å_eV": {"rev-vdW-DF2": -1.07, "RPBE": -1.14, "BEEF-vdW": -1.14, "r²SCAN+rVV10": -1.0, "range": "0.14 eV, 13% of their mean size", "signs": "agree"}, "in_rev-vdW-DF2": {"move_off_the_site_Å": 0.82, "height_over_the_clean_face's_outermost_atoms_Å": 0.82, "nearest_neighbours_Å": {"Si": [3.0, 3.01, 3.01, 3.01, 3.5, 3.5]}, "bader_charge_e": 0.24, "largest_move_of_a_film_atom_Å": 0.06, "it_and_its_neighbours_Å": "In 0.00 0.00 0.82; Si 2.00 1.85 -0.45; Si 2.00 -1.85 -0.45; Si -2.00 1.85 -0.45; Si -2.00 -1.85 -0.45; Si 2.00 0.00 -2.05; Si -2.00 0.00 -2.05"}}, {"site_under_the_outermost_atoms_Å": 2.6, "the_guest_lies": "in the site", "formation_energy_eV": {"rev-vdW-DF2": 0.73, "RPBE": 1.06, "BEEF-vdW": 0.87, "r²SCAN+rVV10": 0.92, "range": "0.33 eV, 37% of their mean size", "signs": "agree"}, "energy_over_that_at_4.8_Å_eV": {"rev-vdW-DF2": 0.01, "RPBE": -0.01, "BEEF-vdW": 0.02, "r²SCAN+rVV10": 0.01, "range": "0.03 eV, of values near zero", "signs": "too near zero to tell"}, "in_rev-vdW-DF2": {"move_off_the_site_Å": 0.24, "height_over_the_clean_face's_outermost_atoms_Å": -2.86, "nearest_neighbours_Å": {"Si": [2.7, 2.87, 2.87, 2.88, 2.88, 3.27, 3.27]}, "bader_charge_e": 0.17, "largest_move_of_a_film_atom_Å": 0.17, "it_and_its_neighbours_Å": "In 0.00 0.00 -2.86; Si 0.00 0.00 -5.56; Si -2.04 -1.84 -2.02; Si -2.03 1.85 -2.02; Si 2.04 -1.84 -2.02; Si 2.04 1.85 -2.02; Si -2.03 0.00 -0.30; Si 2.03 0.00 -0.30"}}, {"site_under_the_outermost_atoms_Å": 4.8, "the_guest_lies": "in the site", "formation_energy_eV": {"rev-vdW-DF2": 0.72, "RPBE": 1.06, "BEEF-vdW": 0.85, "r²SCAN+rVV10": 0.91, "range": "0.34 eV, 38% of their mean size", "signs": "agree"}, "in_rev-vdW-DF2": {"move_off_the_site_Å": 0.22, "height_over_the_clean_face's_outermost_atoms_Å": -4.6, "nearest_neighbours_Å": {"Si": [2.72, 2.87, 2.87, 2.87, 2.87, 3.17, 3.17]}, "bader_charge_e": 0.2, "largest_move_of_a_film_atom_Å": 0.2, "it_and_its_neighbours_Å": "In 0.00 0.00 -4.60; Si 0.00 0.00 -1.88; Si -2.04 1.85 -5.41; Si -2.04 -1.85 -5.42; Si 2.04 -1.85 -5.42; Si 2.04 1.85 -5.42; Si -2.02 0.00 -7.04; Si 2.03 0.00 -7.04"}}], "doubts": ["Some of these results are doubtful; see the notes after them."], "notes_on_the_results": {"doubts": ["The state at 0.0 Å may be a magnet, as its test with spin gave no usable energy.", "The state at 2.6 Å may be a magnet, as its test with spin gave no usable energy."]}, "run_times": ["rev-vdW-DF2 single points on a crystal at several volumes in VASP, 2 runs (2 to 4 atoms): 442 to 665 s each on 16 vCPUs (AMD EPYC).", "RPBE single points on a crystal at several volumes in VASP, 2 runs (2 to 4 atoms): 56 to 237 s each on 16 vCPUs (AMD EPYC).", "BEEF-vdW single points on a crystal at several volumes in VASP, 2 runs (2 to 4 atoms): 589 to 801 s each on 16 vCPUs (AMD EPYC, Intel Xeon).", "r²SCAN+rVV10 single points on a crystal at several volumes in VASP, 2 runs (2 to 4 atoms): 231 to 716 s each on 16 vCPUs (AMD EPYC, Intel Xeon).", "a search with the learned potential PET-MAD, 4 runs (48 atoms): 26 to 56 s each on 16 vCPUs (AMD EPYC).", "rev-vdW-DF2 relaxation of a slab in VASP, with the learned potential PET-MAD choosing the steps, 5 runs (48 atoms): 479 to 1,342 s each on 16 vCPUs (AMD EPYC, Intel Xeon).", "rev-vdW-DF2 single point on a slab in VASP, with Bader's charges by critic2, 4 runs (48 atoms): 363 to 816 s each on 16 vCPUs (Intel Xeon).", "RPBE, BEEF-vdW and r²SCAN+rVV10 single points on a slab in VASP, 4 runs (48 atoms): 854 to 2,090 s each on 16 vCPUs (AMD EPYC).", "rev-vdW-DF2 test for spin in VASP, 4 runs (48 atoms): 798 to 6,147 s each on 16 vCPUs (AMD EPYC, Intel Xeon).", "rev-vdW-DF2 relaxation of a molecule, and its single points in four functionals, in VASP, 2 runs (2 to 4 atoms): 132 to 344 s each on 16 vCPUs (AMD EPYC)."]}